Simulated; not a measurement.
{"formula": "KNa2YCl6", "space_group": "R3", "property": "effective masses", "method": {"name": "r²SCAN+rVV10 without spin–orbit coupling or phonons, as the bare bands' conductivity masses, averaged over each edge's carriers at 300 K", "program": "The DFT code and BoltzTraP2 26.3.1"}, "notes": ["A carrier's mass is the harmonic mean over directions.", "The distance to the next band is the least at one k-point, among the states within 0.1 eV of the edge.", "Coordinates of k are in the reciprocal axes of the conventional cell.", "The remaining notes are on the crystal's structure and ground state.", "The gap of a halide in r²SCAN+rVV10 is typically 25 to 35% too narrow, by our tests."], "caution": "Some of these results are doubtful; see the notes after them.", "values": {"electron_mass_mₑ": 12, "electron_masses_by_direction_mₑ": {"in the ab plane": 10, "along c": 15}, "electron_density_of_states_mass_mₑ": 20, "effective_density_of_conduction_states_at_300_K_per_cm3": 2.3e+21, "conduction_bottom_at": "near k = (0.4, −0.38, 0.25)", "distance_to_the_next_conduction_band_eV": 0.01, "hole_mass_mₑ": 21, "hole_masses_by_direction_mₑ": {"in the ab plane": 19, "along c": 26}, "hole_density_of_states_mass_mₑ": 24, "effective_density_of_valence_states_at_300_K_per_cm3": 3e+21, "valence_top_at": "zone-boundary point k = (0, 0.5, 1)", "distance_to_the_next_valence_band_eV": 0.0}, "structure": {"cell": {"a": 7.047, "c": 19.111}, "sites": [["K", "3a", 0, 0, 0], ["Na", "3a", 0, 0, 0.1998], ["Na", "3a", 0, 0, 0.7129], ["Y", "3a", 0, 0, 0.5174], ["Cl", "9b", 0.0164, 0.3374, 0.1138], ["Cl", "9b", 0.0722, 0.7139, 0.2735]], "relaxed_in": "r²SCAN+rVV10", "starting_structure": "a calculated one from the Alexandria database"}, "ground_state": {"method": "r²SCAN+rVV10", "program": "dft", "energy_above_hull_meV_per_atom": 27, "magnetic_order": "none"}, "notes_on_the_results": {"notes": ["The valence band comes within 0.02 eV of its top at a point near k = (0.4, −0.38, 0.25) too."], "on_the_method": {"known_error": "We have no test on bands as narrow as its electrons' and holes', whose masses depend strongly on the functional, and whose real carriers often hop as small polarons."}}, "run_times": {"this_property": ["r²SCAN+rVV10 single point with band energies, 3 runs (10 atoms, 50 k-points): from 10 s (bands at 2 k-points) to 21 s (bands at 40 k-points) on 4 vCPUs (Intel Xeon), summing to 48 s.", "r²SCAN+rVV10 single point with band energies, 3 runs (10 atoms, 50 k-points): from 16 s (bands at 281 k-points) to 32 s (bands at 320 k-points) on 16 vCPUs (Intel Xeon), summing to 76 s.", "BoltzTraP2, band interpolation and Boltzmann transport (10 atoms, 12 bands, 323 irreducible k-points): 6 s on 4 vCPUs (AMD EPYC).", "Together these used 24 vCPU-minutes."]}}